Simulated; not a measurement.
{"formula": "W3Al4Ge2", "space_group": "C2", "property": "plasma frequency and Fermi velocity", "method": {"name": "r²SCAN", "program": "The DFT code and BoltzTraP2 26.3.1", "known_error": "In our tests on 28 metals, its plasma frequencies missed the measured ones by 13% in the median and were mostly too high, most of all in the magnets Fe and FeSn, at 1.7 and 2.6 times the measured."}, "notes": ["BoltzTraP2 interpolated the bands from 438 irreducible k-points. The sums over the Fermi surface are at 300 K, without spin–orbit coupling. The plasma frequency is Drude's, unscreened. All electrons are taken to have one mean free path λ, which isn't calculated. Correlations that make electrons heavier are left out."], "structure": {"cell": {"a": 4.826, "b": 8.36, "c": 6.69, "beta": 90.14}, "sites": [["W", "2a", 0, 0, 0], ["W", "4c", 0.2265, 0.7728, 0.6594], ["Al", "2a", 0, 0.3332, 0], ["Al", "2a", 0, 0.666, 0], ["Al", "4c", 0.2363, 0.1026, 0.6691], ["Ge", "4c", 0.2287, 0.44, 0.6705]], "relaxed_in": "r²SCAN", "starting_structure": "a calculated one from the Materials Project"}, "values": {"plasma_frequency_eV": 2.85, "rms_fermi_velocity_1e5_m_per_s": 4.1, "resistivity_times_mean_free_path_1e-16_ohm_m2": 27.5, "lowest_plasma_frequency_eV": 2.23, "highest_plasma_frequency_eV": 3.62, "resistivity_times_mean_free_path_along_best_axis_1e-16_ohm_m2": 17.7, "resistivity_times_mean_free_path_along_worst_axis_1e-16_ohm_m2": 43.5}, "ground_state": {"method": "r²SCAN", "program": "dft", "energy_above_hull_meV_per_atom": 39, "magnetic_order": "none"}, "notes_on_the_results": {"notes": ["The plasma frequency is 3.62 eV at 2° from c, 2.48 at 2° from the normal to the bc plane and 2.23 along b, with a root mean square of 2.85. On their own k-mesh, these sums have 0.28 states per eV and atom at the Fermi level.", "The resistivity times λ is 17.7 × 10⁻¹⁶ Ω m² at 4° from c, 33.5 at 4° from the normal to the bc plane and 43.5 along b, with a harmonic mean of 27.5."]}, "run_times": {"this_property": ["r²SCAN single point with band energies, 3 runs (9 atoms, 320 k-points): from 10 s (bands at 171 k-points) to 17 s (bands at 438 k-points) on 16 vCPUs (AMD EPYC), summing to 41 s.", "BoltzTraP2, band interpolation and Boltzmann transport, 2 runs (9 atoms, 4 bands): 4 s (171 irreducible k-points) and 5 s (438 irreducible k-points) on 4 vCPUs (AMD EPYC).", "Together these used 12 vCPU-minutes."]}}